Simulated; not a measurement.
{"formula": "Mn2SiO4", "space_group": "Pnma", "property": "orbital make-up of the electronic states", "method": {"name": "r²SCAN+U (U = 1.7 eV on Mn), with Löwdin's projections of the states", "program": "our DFT code", "known_error": "In our tests on eleven compounds of Cr to Ni, VASP's U, which acts on other orbitals than our DFT code's, gave the d states 1 to 9 points more of the valence edge, in one made the lowest empty state another band's, and moved the d states' centre up by up to 0.4 eV and the anion's p down by up to 0.6 in the five where those were compared, while another choice of orbitals often changes a share by 10 to 60% of itself."}, "notes": ["Our DFT code projects the states on free atoms' orbitals, made orthogonal by Löwdin's method, and our own script averages over energy, so counts and shares are approximate.", "A shell's centre is the mean energy of the middle 80% of its filled states, over all its element's atoms, and its marks are the means around their 10% and 90% points. Its count includes its share of the bonds, so a formally empty shell has one too.", "What a shell has below the lowest energy that is counted, as in the 2s bands of N, O and F, is left out, so its count can be short.", "Energies are from the valence-band top, and states are counted down to −12 eV. A shell may have gaps between its marks, so its centre is a mean and needn't be a level. Weight in a distant band can pull a mark far out, and the centre too.", "The U lowers the filled states of the shell that it acts on and raises the empty ones, so these figures depend on its size.", "The shares of the highest filled and the lowest empty state are means over any states that are degenerate with them. Those within 0.3 eV can differ, since a flatter band nearby can outweigh that state.", "The remaining notes are on the crystal's structure and ground state.", "In our tests on oxides of divalent Mn or Ni, the gap in r²SCAN with a U was mostly too narrow, by up to 1.8 eV.", "r²SCAN+U can choose the wrong magnetic order, or give one to a crystal that really has none."], "caution": "Some of these results are doubtful; see the notes after them.", "values": {"filled_shells": {"Mn 3d": {"electrons_per_atom": 5.2, "centre_eV": -2.44, "lower_mark_eV": -5.0, "upper_mark_eV": -0.5}, "Si 3p": {"electrons_per_atom": 0.9, "centre_eV": -5.7, "lower_mark_eV": -6.7, "upper_mark_eV": -3.0}, "O 2p": {"electrons_per_atom": 5.2, "centre_eV": -4.22, "lower_mark_eV": -6.7, "upper_mark_eV": -1.6}}, "shares_within_0.3_eV_of_the_valence_band_top_percent": {"Mn 3d": 51, "O 2p": 46, "the rest": 2}, "shares_within_0.3_eV_of_the_conduction_band_bottom_percent": {"Mn 3d": 7, "O 2p": 3, "Si 3p": 1, "the rest": 88}, "shares_of_the_highest_filled_state_percent": {"O 2p": 54, "Mn 3d": 45, "the rest": 1}, "shares_of_the_lowest_empty_state_percent": {"Mn 3d": 6, "Si 3p": 1, "O 2p": 1, "the rest": 92}}, "structure": {"cell": {"a": 10.587, "b": 6.272, "c": 4.903}, "sites": [["Mn", "4a", 0, 0, 0], ["Mn", "4c", 0.219, 0.25, 0.4862], ["Si", "4c", 0.4034, 0.25, 0.927], ["O", "4c", 0.0467, 0.25, 0.7104], ["O", "4c", 0.4063, 0.25, 0.2576], ["O", "8d", 0.164, 0.5415, 0.2867]], "relaxed_in": "r²SCAN+U (U = 1.7 eV on Mn)", "starting_structure": "a measured one from the Crystallography Open Database"}, "ground_state": {"method": "r²SCAN+U", "program": "our DFT code", "energy_above_hull_meV_per_atom": 0, "magnetic_order": "antiferromagnetic"}, "notes_on_the_results": {"notes": ["The rest of the states lies in shells that aren't named, such as most elements' outer s, or in no orbital, as between the atoms. At the conduction-band bottom it is so large that the named shells are a poor description. Most metals' empty p shells aren't projected on, so their neighbours' counts and shares take in part of that weight."]}, "run_times": {"this_property": ["Our DFT code, r²SCAN+U single point with density of states (28 atoms, 60 k-points, 648-point k-mesh for the density of states, spin-polarised): 1.9 min on 16 vCPUs (AMD EPYC)."]}}